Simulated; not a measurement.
{"formula": "WMoRh6", "space_group": "P-6m2", "property": "Bader charges", "method": {"name": "r²SCAN, with Bader's analysis of the density", "program": "our DFT code", "known_error": "In our tests on over 100 crystals, our DFT code's and VASP's mean charges of an element differed by 0.01 e in the median, and by about 0.3 e at most, in perchlorates, where our DFT code's match a calculation with all the electrons."}, "notes": ["A Bader charge is not an oxidation state: in a salt it's usually smaller, and in an alloy it also counts how the atoms share the space.", "Our own script averages the atoms' charges, and gives any maximum of the density on a bond between two like atoms of a non-metal or metalloid to those atoms.", "Electrons between the atoms, as in an electride, count as an atom's unless the density has a maximum there.", "The values leave out spin–orbit coupling."], "structure": {"cell": {"a": 5.462, "c": 4.341}, "sites": [["W", "1a", 0, 0, 0], ["Mo", "1d", "1/3", "2/3", 0.5], ["Rh", "3j", 0.4995, 0.5005, 0], ["Rh", "3k", 0.8333, 0.1667, 0.5]], "relaxed_in": "r²SCAN", "starting_structure": "a calculated one from the Open Quantum Materials Database"}, "values": {"mean_charges_e": {"W": 1.11, "Mo": 1.04, "Rh": -0.36}, "mean_basin_volumes_Å3": {"W": 13.1, "Mo": 12.5, "Rh": 14.4}}, "ground_state": {"method": "r²SCAN", "program": "our DFT code", "energy_above_hull_meV_per_atom": 0, "magnetic_order": "none"}, "run_times": {"this_property": ["Our DFT code, r²SCAN single point with Bader charges (8 atoms, 972 k-points): 33 s on 4 vCPUs (AMD EPYC)."]}}